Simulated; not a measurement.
{"formula": "V2RhGe", "space_group": "P2_1/m", "property": "orbital make-up of the electronic states", "method": {"name": "r²SCAN, with Löwdin's projections of the states", "program": "our DFT code", "known_error": "In our tests on 61 crystals, our DFT code and VASP agreed within 0.05 eV on a centre and 1 point on a share nine times in ten, but another choice of orbitals often changes a share by 10 to 60% of itself, and typically moves a centre by 0.1 eV, or by 0.3 for an early metal's d and 0.7 for a metal's p."}, "notes": ["Our DFT code projects the states on free atoms' orbitals, made orthogonal by Löwdin's method, and our own script averages over energy, so counts and shares are approximate.", "A shell's centre is the mean energy of the middle 80% of its filled states, over all its element's atoms, and its marks are the means around their 10% and 90% points. Its count includes its share of the bonds, so a formally empty shell has one too.", "Energies are from the Fermi level, and states are counted down to −12 eV, or −17 for V 3d, Ge 4s and Ge 4p. A shell may have gaps between its marks, so its centre is a mean and needn't be a level. Weight in a distant band can pull a mark far out, and the centre too.", "Densities of states are of both spins, and are converged to about 5%, except beside narrow peaks and in dips. Those at the Fermi level are averaged over about 0.1 eV, so beside a steep edge they take in its tail.", "The rest of the states lies in shells that aren't named, such as most elements' outer s, or in no orbital, as between the atoms. Most metals' empty p shells aren't projected on, so their neighbours' counts and shares take in part of that weight.", "The remaining notes are on the crystal's structure and ground state.", "r²SCAN can give a metal moments that are too large, or that the real one lacks, and can choose the wrong order."], "structure": {"cell": {"a": 5.188, "b": 4.329, "c": 5.301, "beta": 113.08}, "sites": [["V", "2e", 0.1356, 0.25, 0.3591], ["V", "2e", 0.6354, 0.25, 0.3539], ["Rh", "2e", 0.1584, 0.25, 0.8597], ["Ge", "2e", 0.6557, 0.25, 0.8469]], "relaxed_in": "r²SCAN", "starting_structure": "a calculated one from the Alexandria database"}, "values": {"filled_shells": {"V 3d": {"electrons_per_atom": 3.9, "centre_eV": -1.82, "lower_mark_eV": -4.4, "upper_mark_eV": -0.4}, "Rh 4d": {"electrons_per_atom": 8.3, "centre_eV": -3.33, "lower_mark_eV": -5.1, "upper_mark_eV": -1.1}, "Ge 4s": {"electrons_per_atom": 1.4, "centre_eV": -9.9, "lower_mark_eV": -11.0, "upper_mark_eV": -5.5}, "Ge 4p": {"electrons_per_atom": 3.1, "centre_eV": -4.15, "lower_mark_eV": -6.1, "upper_mark_eV": -1.4}}, "states_at_the_fermi_level_per_eV_per_atom": 0.72, "mean_states_per_eV_per_atom_in_ranges_from_the_fermi_level": {"−1.5 to 0 eV": 0.94, "−0.3 to 0 eV": 0.8, "0 to 0.3 eV": 0.62, "0 to 1.5 eV": 0.71}, "shares_at_the_fermi_level_percent": {"V 3d": 66, "Rh 4d": 22, "Ge 4p": 4, "Ge 4s": 1, "the rest": 7}, "states_at_the_fermi_level_per_eV_per_atom_of_its_element": {"V 3d": 0.95, "Rh 4d": 0.63, "Ge 4s": 0.033, "Ge 4p": 0.13}}, "ground_state": {"method": "r²SCAN", "program": "our DFT code", "energy_above_hull_meV_per_atom": 49, "magnetic_order": "ferrimagnetic"}, "notes_on_the_results": {"notes": ["Within 1.5 eV of the Fermi level the density of states, per eV and atom and averaged over about 0.1 eV, is highest (1.20) at the upper end of that range. Within 1.5 eV of the Fermi level it is lowest (0.56) at +0.35 eV."]}, "run_times": {"this_property": ["Our DFT code, r²SCAN single point with density of states (8 atoms, 448 k-points, 2,940-point k-mesh for the density of states, spin-polarised): 79 s on 16 vCPUs (AMD EPYC)."]}}